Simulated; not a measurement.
{"formula": "RbMnNpS4", "space_group": "P2_1/m", "property": "electric field gradients and quadrupole couplings", "method": {"name": "r²SCAN+rVV10", "program": "dft", "known_error": "In our tests on 74 crystals, none a known magnet or with a U, 83 quadrupole couplings lay typically 10% from the measured ones, but small ones can be far off, and in four salts with nearly degenerate d orbitals Fe's Mössbauer splittings were mostly 1.6 to 3 times too large."}, "notes": ["The gradients are for atoms at rest. Vzz is the tensor's principal value of largest size. A coupling is the size of eQVzz/h, for the isotope's tabulated quadrupole moment Q (Stone, IAEA, INDC(NDS)-0833, 2021). A site's number counts its element's sites in the structure's order.", "Spin–orbit coupling is left out, which can move the gradients at and beside Np. In our tests it moved some heavy elements' by next to nothing, and Bi's in Bi₂Se₃ by over half.", "The gradients are those of the magnetic state, whose order, uneven filling of the orbitals or slight distortion can give a site a gradient or an asymmetry that the structure's symmetry forbids. Where it makes a site's atoms differ, the largest is given. An NQR line leaves out the hyperfine field of that order, which would split it.", "The remaining notes are on the crystal's structure and ground state.", "A partly filled 5f shell has several states in r²SCAN, and a calculation can end in one that is up to 0.1 eV per atom above the lowest, with another gap and another ranking of the magnetic orders.", "The ground state's moments on neptunium are the spins alone, without the orbital moments that spin–orbit coupling brings. The real moments on neptunium, and their order, may be quite different, or they may vanish.", "r²SCAN puts the filled 5f levels of neptunium too high and the empty ones too low, which can close a gap, and then makes its magnetic order unreliable.", "r²SCAN+rVV10 can give a metal moments that are too large, or that the real one lacks, and can choose the wrong order."], "caution": "Some of these results are doubtful; see the notes after them.", "structure": {"cell": {"a": 6.425, "b": 6.272, "c": 9.091, "beta": 109.48}, "sites": [["Rb", "2e", 0.2396, 0.25, 0.4426], ["Mn", "2e", 0.7213, 0.25, 0.8259], ["Np", "2e", 0.2645, 0.25, 0.9495], ["S", "2e", 0.9273, 0.25, 0.6724], ["S", "2e", 0.9297, 0.25, 0.0759], ["S", "4f", 0.4757, 0.5094, 0.793]], "relaxed_in": "r²SCAN+rVV10", "starting_structure": "a calculated one from the Alexandria database"}, "values": {"sites": {"Rb": {"Vzz_1e21_V_per_m2": 2.94, "asymmetry": 0.38, "isotope": "87Rb", "quadrupole_coupling_size_MHz": 9.49, "highest_NQR_line_MHz": 4.85}, "Mn": {"Vzz_1e21_V_per_m2": 5.19, "asymmetry": 0.61, "Vzz_axis": "along b", "isotope": "55Mn", "quadrupole_coupling_size_MHz": 41.4, "highest_NQR_line_MHz": 11.7}, "Np": {"Vzz_1e21_V_per_m2": null}, "S1": {"Vzz_1e21_V_per_m2": 2.59, "asymmetry": 0.32, "isotope": "33S", "quadrupole_coupling_size_MHz": 4.35, "highest_NQR_line_MHz": 2.21}, "S2": {"Vzz_1e21_V_per_m2": -3.71, "asymmetry": 0.06, "isotope": "33S", "quadrupole_coupling_size_MHz": 6.22, "highest_NQR_line_MHz": 3.11}, "S3": {"Vzz_1e21_V_per_m2": 6.61, "asymmetry": 0.48, "isotope": "33S", "quadrupole_coupling_size_MHz": 11.1, "highest_NQR_line_MHz": 5.76}}}, "ground_state": {"method": "r²SCAN+rVV10", "program": "dft", "energy_above_hull_meV_per_atom": 84, "magnetic_order": "ferromagnetic", "kind_of_order_is_decided_in_this_method": false}, "notes_on_the_results": {"notes": ["In 10²¹ V/m², Vzz comes out as +27.5 (asymmetry 0.69) at Np. That isn't given as a value, since the f shell may be partly filled, and this calculation can't be relied on for which of its orbitals are filled.", "By Löwdin's projections, Mn's d orbitals hold 5.47 electrons, and dxy + dx²−y² − (dxz + dyz)/2 − dz² is +0.06, with z along the axis of Vzz. These counts move charge from anions to cations, so they compare only between sites with like neighbours, and to about 0.03 electron. A positive imbalance makes Vzz more positive, but uneven p orbitals, which aren't counted, often outweigh it.", "At Rb, S1, S2 and S3, a coarser mesh of k-points may change the gradient by up to a quarter, or by 0.04 × 10²¹ V/m² where it is small.", "The remaining notes are on the crystal's structure and ground state.", "The magnetic order is undecided, since the lowest states are too close to rank with confidence.", "The ground state's bands, in r²SCAN+rVV10, touch or overlap only slightly, and that functional can close a real gap."]}, "run_times": {"this_property": ["r²SCAN+rVV10 single point with electric field gradients, 2 runs (14 atoms, spin-polarised): 83 s (270 k-points) and 3.3 min (540 k-points) on 16 vCPUs (Intel Xeon).", "r²SCAN+rVV10 single point (14 atoms, 280 k-points, spin-polarised): 2.5 min on 16 vCPUs (Intel Xeon).", "Together these used 1.9 vCPU-hours."]}}